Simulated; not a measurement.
{"formula": "SrMgP3O2N5", "space_group": "P2_1/c", "property": "surface energy and band edges", "of": {"face": "(0 0 1)", "termination": "P, with 2 N at 0.14 Å beneath it as cut"}, "method": {"name": "r²SCAN on a slab, with HSE06 for the band edges that are marked so", "program": "dft", "known_error": "In our tests on ten faces, ionisation energies were on average 0.4 eV off in HSE06 and 0.8 in r²SCAN, and up to 1.1 and 1.7 too low (MgO), and seven faces' affinities 0.3 and 0.4 eV off on average, and up to 0.9 and 1.2; the surface energy is untested."}, "notes": ["The band edges are the crystal's own, and leave out the face's states in the gap.", "The cut breaks 4.4 Mg–N (2.32 Å), 4.4 P–N (1.64 Å) and 4.4 Sr–N (2.61 Å) bonds per nm², for the two new faces together.", "The slab is bare and stoichiometric. A learned potential (PET-OMat) chose its cut and starting positions, from which r²SCAN relaxed it, with its middle held. A reconstruction may have been missed.", "The remaining notes are on the crystal's structure and ground state.", "The gap in r²SCAN is typically 20 to 30% too narrow, by our tests."], "values": {"surface_energy_J_per_m2": 1.5, "ionisation_energy_eV": 5.69, "electron_affinity_eV": 0.92, "ionisation_energy_hse06_eV": 6.29, "electron_affinity_hse06_eV": 0.68, "gap_at_face_eV": 3.0, "filled_surface_states_above_valence_top_eV": 0.28, "empty_surface_states_below_conduction_bottom_eV": 1.49, "tensile_surface_stress_averaged_over_directions_N_per_m": 0.9, "outer_atoms_move_out_from_slab_middle_A": {"P": -0.3}}, "structure": {"cell": {"a": 6.942, "b": 6.622, "c": 13.954, "beta": 118.42}, "sites": [["Sr", "4e", 0.0188, 0.2457, 0.3935], ["Mg", "4e", 0.4797, 0.0065, 0.115], ["P", "4e", 0.2242, 0.2406, 0.7102], ["P", "4e", 0.2408, 0.7245, 0.9116], ["P", "4e", 0.4366, 0.5172, 0.1195], ["O", "4e", 0.2125, 0.0917, 0.1298], ["O", "4e", 0.2788, 0.55, 0.4502], ["N", "4e", 0.0142, 0.6997, 0.7992], ["N", "4e", 0.2295, 0.5822, 0.0029], ["N", "4e", 0.3243, 0.0239, 0.6971], ["N", "4e", 0.3911, 0.2046, 0.3381], ["N", "4e", 0.4478, 0.6889, 0.8898]], "relaxed_in": "r²SCAN", "starting_structure": "a calculated one from the Materials Project", "slab": {"atoms": 96, "thickness_A": 24.5, "surface_cell": {"a": 6.62, "b": 6.94, "gamma": 90.0}}}, "ground_state": {"method": "r²SCAN", "program": "dft", "energy_above_hull_meV_per_atom": 0, "magnetic_order": "none"}, "run_times": {"this_property": ["The learned potential PET-OMat, first guess at the structure, which DFT may not use (48 atoms): 12 s on 4 vCPUs (Intel Xeon).", "The learned potential PET-OMat, screening and relaxations of candidate slabs, 4 runs: from 4.4 min (at most 128 atoms, 1 face) to 15 min (at most 200 atoms, 7 faces) on 16 vCPUs (AMD EPYC), summing to 37 min.", "r²SCAN relaxation in a fixed cell, 6 runs (cell with vacuum): from 30 s (48 atoms, 9 k-points, 8 steps) to 99 s (144 atoms, 6 k-points, 8 steps) on 16 vCPUs (AMD EPYC), summing to 7.0 min.", "r²SCAN single point, 11 runs: from 12 s (48 atoms, 24 k-points) to 85 s (144 atoms, 8 k-points, cell with vacuum) on 16 vCPUs (AMD EPYC), summing to 6.4 min.", "r²SCAN single point (48 atoms, 4 k-points, cell with vacuum): 29 s on 4 vCPUs (AMD EPYC).", "r²SCAN single point with band energies, 4 runs: from 12 s (48 atoms, 18 k-points, bands at 1 k-point) to 3.2 min (144 atoms, 8 k-points, bands at 17 k-points, cell with vacuum) on 16 vCPUs (AMD EPYC), summing to 7.6 min.", "r²SCAN single point with band energies (48 atoms, 8 k-points, bands at 1 k-point): 18 s on 4 vCPUs (AMD EPYC).", "HSE06 single point with band energies (48 atoms, 8 k-points, bands at 1 k-point): 44 s on 16 vCPUs (AMD EPYC).", "HSE06 single point, 3 runs (cell with vacuum): from 50 s (48 atoms, 4 k-points) to 75 s (96 atoms, 2 k-points) on 16 vCPUs (AMD EPYC), summing to 3.3 min.", "Together these used 17 vCPU-hours.", "These runs were for 3 cuts of its faces together."]}}